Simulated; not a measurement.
{"formula": "Ru2TiGe", "space_group": "Fm-3m", "property": "shifts of the vibrations at Γ with pressure", "method": {"name": "harmonic modes at Γ, from force constants by perturbation theory in r²SCAN, in cells with 1% less and more volume, with the shape and atoms relaxed", "program": "The DFT code, with our own scripts for the modes and their slopes", "known_error": "In our tests on 14 insulators without moments, half of 62 measured slopes, all under 10 cm⁻¹ per GPa, were met within 0.4, and nine in ten within 1.1."}, "notes": ["A Grüneisen parameter is −d ln ν/d ln V, and a slope is that times the frequency over the bulk modulus, both at zero pressure and 0 K.", "Polar modes are taken at their transverse frequencies.", "In our tests on 20 non-magnetic metals in r²SCAN, 1.5 times the k-points along each axis changed the highest line's Grüneisen parameter by 3% or less in 18, and by 10 and 14% in the other two.", "In our tests, two codes' Grüneisen parameters differed by up to 0.15 for lines above 170 cm⁻¹, and mostly by up to 0.4 for those from 90 to 150, and none under 90 was compared.", "The k-points can move a metal's low modes far: in our tests a denser mesh raised one by half in one metal, and made a large imaginary one real in another.", "The remaining notes are on the crystal's structure and ground state.", "In an intermetallic compound, boride, carbide or silicide of a transition metal, the gap in r²SCAN can be too wide as well as too narrow."], "structure": {"cell": {"a": 6.039}, "sites": [["Ru", "8c", 0.25, 0.25, 0.25], ["Ti", "4a", 0, 0, 0], ["Ge", "4b", 0.5, 0.5, 0.5]], "relaxed_in": "r²SCAN", "starting_structure": "a calculated one from the Materials Cloud three-dimensional crystals database, as copied in the data set Massive Atomic Diversity"}, "values": {"highest_mode_slope_cm-1_per_GPa": 2.1, "highest_mode_gruneisen_parameter": 2.08, "least_gruneisen_parameter_of_modes_from_50_cm-1": 1.88, "modes": [{"frequency_cm-1": 207, "symmetry": "T1u", "allowed_in": "infrared", "gruneisen_parameter": 2.41, "slope_cm-1_per_GPa": 2.0, "kinetic_energy_and_motion": "Ge 75%, Ru 25%; stretches Ru–Ge"}, {"frequency_cm-1": 248, "symmetry": "T2g", "allowed_in": "Raman", "gruneisen_parameter": 1.88, "slope_cm-1_per_GPa": 1.9, "kinetic_energy_and_motion": "Ru 100%"}, {"frequency_cm-1": 251, "symmetry": "T1u", "allowed_in": "infrared", "gruneisen_parameter": 2.08, "slope_cm-1_per_GPa": 2.1, "kinetic_energy_and_motion": "Ti 85%"}], "bulk_modulus_GPa": 248}, "ground_state": {"method": "r²SCAN", "program": "dft", "energy_above_hull_meV_per_atom": 0, "magnetic_order": "none"}, "notes_on_the_results": {"notes": ["A separate calculation of its harmonic spectrum, by frozen waves, found no imaginary mode at its own wavevectors."]}, "run_times": {"this_property": ["r²SCAN relaxation in a fixed cell, 3 runs (4 atoms, 16×16×16 k-mesh, 1 step): 10 s each on 4 vCPUs (AMD EPYC), summing to 30 s.", "r²SCAN DFPT Γ-point phonons with their ground state, 3 runs (4 atoms, 15×15×15 k-mesh): 89 s to 1.8 min each on 16 vCPUs (AMD EPYC), summing to 5.0 min.", "Together these used 81 vCPU-minutes."]}}